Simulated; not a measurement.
{"formula": "Cs3Pb2I4Cl3", "space_group": "Imm2", "property": "orbital make-up of the electronic states", "method": {"name": "r²SCAN+rVV10, with Löwdin's projections of the states", "program": "our DFT code", "known_error": "In our tests on 61 crystals, our DFT code and VASP agreed within 0.05 eV on a centre and 1 point on a share nine times in ten, but another choice of orbitals often changes a share by 10 to 60% of itself, and typically moves a centre by 0.1 eV, or by 0.3 for an early metal's d and 0.7 for a metal's p."}, "notes": ["Our DFT code projects the states on free atoms' orbitals, made orthogonal by Löwdin's method, and our own script averages over energy, so counts and shares are approximate.", "A shell's centre is the mean energy of the middle 80% of its filled states, over all its element's atoms, and its marks are the means around their 10% and 90% points. Its count includes its share of the bonds, so a formally empty shell has one too.", "Energies are from the valence-band top, and states are counted down to −17 eV. A shell may have gaps between its marks, so its centre is a mean and needn't be a level. Weight in a distant band can pull a mark far out, and the centre too.", "The shares of the highest filled and the lowest empty state are means over any states that are degenerate with them. Those within 0.3 eV can differ, since a flatter band nearby can outweigh that state.", "The rest of the states lies in shells that aren't named, such as most elements' outer s, or in no orbital, as between the atoms. Most metals' empty p shells aren't projected on, so their neighbours' counts and shares take in part of that weight.", "The empty d shell of Cs isn't projected on, so the other atoms' shares take in part of that weight.", "These states are calculated without spin–orbit coupling, which would split Cs 5p, I 5p and Pb 6p.", "The remaining notes are on the crystal's structure and ground state.", "Without spin–orbit coupling, the gap in r²SCAN+rVV10 of a halide of Tl or Pb is typically about 10% too narrow.", "With spin–orbit coupling a gap in r²SCAN+rVV10 is usually too narrow, so it needn't be nearer the real one than the gap without."], "values": {"filled_shells": {"Cs 5p": {"electrons_per_atom": 6.0, "centre_eV": -7.89, "lower_mark_eV": -8.0, "upper_mark_eV": -7.8}, "Pb 6s": {"electrons_per_atom": 2.0, "centre_eV": -6.91, "lower_mark_eV": -9.2, "upper_mark_eV": -1.1}, "Pb 6p": {"electrons_per_atom": 1.5, "centre_eV": null, "lower_mark_eV": null, "upper_mark_eV": -1.7}, "I 5p": {"electrons_per_atom": 5.5, "centre_eV": -1.56, "lower_mark_eV": -2.9, "upper_mark_eV": -1.0}, "Cl 3p": {"electrons_per_atom": 5.6, "centre_eV": -2.58, "lower_mark_eV": -4.0, "upper_mark_eV": -1.6}}, "shares_within_0.3_eV_of_the_valence_band_top_percent": {"I 5p": 51, "Pb 6s": 24, "Cl 3p": 19, "Pb 6p": 3, "the rest": 2}, "shares_within_0.3_eV_of_the_conduction_band_bottom_percent": {"Pb 6p": 80, "I 5p": 4, "Cl 3p": 1, "the rest": 14}, "shares_of_the_highest_filled_state_percent": {"I 5p": 50, "Pb 6s": 27, "Cl 3p": 21, "Pb 6p": 1, "the rest": 2}, "shares_of_the_lowest_empty_state_percent": {"Pb 6p": 82, "I 5p": 3, "Cl 3p": 1, "the rest": 15}}, "structure": {"cell": {"a": 5.658, "b": 30.356, "c": 6.269}, "sites": [["Cs", "2a", 0, 0, 0], ["Cs", "4d", 0, 0.176, 0.1373], ["Pb", "4d", 0, 0.4047, 0.1419], ["I", "4d", 0, 0.3007, 0.1384], ["I", "4d", 0, 0.4136, 0.645], ["Cl", "2b", 0, 0.5, 0.1559], ["Cl", "4d", 0, 0.0973, 0.6666]], "relaxed_in": "r²SCAN+rVV10", "starting_structure": "a calculated one from the Alexandria database"}, "ground_state": {"method": "r²SCAN+rVV10", "program": "our DFT code", "energy_above_hull_meV_per_atom": 41, "magnetic_order": "none"}, "notes_on_the_results": {"notes": ["Part of Pb 6p lies far down, among the s bands, which pull its lower mark down to −13.5 eV, and can pull its centre too, which comes out at −4.46 eV, so neither is given as a value.", "The highest energy at which Cs 5p holds most of the states is −7.72 eV, with no empty range between that and the next filled states."]}, "run_times": {"this_property": ["Our DFT code, r²SCAN+rVV10 single point with density of states (12 atoms, 5×5×5 k-mesh, 10×10×10 k-mesh for the density of states): 2.2 min on 16 vCPUs (Intel Xeon)."]}}